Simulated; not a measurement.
{"formula": "BiIr2O6", "space_group": "P-31m", "property": "magnetic ground state among collinear orders", "method": {"name": "r²SCAN", "program": "The DFT code, and the DFT code for spin–orbit coupling, in r²SCAN's locally collinear form", "known_error": "On insulators without a U in our tests, it told rightly whether a magnet has a net moment or is an antiferromagnet in 124 of 135, missed measured ordered moments by 0.4 μB on average, and gave an order to 9 of 22 that really have none. Its competing phases and elements may have used one too. Put on one zero, their energies agreed within 0.13 meV per atom in nine of ten, but about one magnetic run in fifty ended in another state."}, "notes": ["The moments are spins alone, and a site's is that within a sphere whose radius is about 0.4 of its atom's shortest bond. That holds only a third to three quarters of a 4d or 5d ion's spin.", "The values with spin–orbit coupling rest on a further run, with no atom moved and the spins started along c. All the others leave it out.", "With spin–orbit coupling a gap in r²SCAN is usually too narrow, so it needn't be nearer the real one than the gap without.", "The magnetic orders were compared without spin–orbit coupling, which is strong on Ir, and can change which is lowest."], "caution": "Some of these results are doubtful; see the notes after them.", "values": {"magnetic_order": "antiferromagnetic", "kind_of_order_is_decided_in_this_method": true, "net_moment_μB_per_formula_unit": 0.0, "site_moments_μB": {"Ir": [0.55, -0.55], "O": [0.14, -0.14]}, "with_spin_orbit": {"sizes_of_spin_moments_μB": {"Ir": 0.43}}, "without_it_on_the_same_k_points": {"sizes_of_spin_moments_μB": {"Ir": 0.56}}, "list_of_orders": [{"order": "the ground state's order (spins opposed in none of the Ir–Ir pairs at 3.05 Å and all at 4.78 Å)", "energy_meV_per_magnetic_atom": -24}, {"order": "parallel spins", "energy_meV_per_magnetic_atom": 0}, {"order": "spins opposed in 2/3 of the Ir–Ir pairs at 3.05 Å and all at 4.78 Å (0.2 μB on Ir)", "energy_meV_per_magnetic_atom": 57}, {"order": "spins opposed in 1/3 of the Ir–Ir pairs at 3.05 Å and all at 4.78 Å (0.4 μB on Ir)", "energy_meV_per_magnetic_atom": 68}]}, "structure": {"cell": {"a": 5.269, "c": 4.805}, "sites": [["Bi", "1a", 0, 0, 0], ["Ir", "2d", "1/3", "2/3", 0.5], ["O", "6k", 0.3668, 0, 0.2805]], "relaxed_in": "r²SCAN", "starting_structure": "a calculated one from the Alexandria database"}, "ground_state": {"method": "r²SCAN", "program": "The DFT code, and the DFT code for spin–orbit coupling, in r²SCAN's locally collinear form", "energy_above_hull_meV_per_atom": 66}, "notes_on_the_results": {"notes": ["By their coarse meshes of k-points, the list's energies can be several meV off.", "Spins are parallel out to 3.04 Å, and opposed in all of the Ir–Ir pairs at 4.80 Å and in none at 5.27 Å. The spins form alternating (001) layers, 4.8 Å apart.", "This is the lowest state found from nine collinear starts. The list's distances and energies, per Ir, are from rougher runs with fewer k-points, on the structure relaxed from parallel spins. With the two compared states relaxed and with the full k-points, this state lies 24 meV per Ir below parallel spins. The list leaves out further states, from +71 up. In the list, the states at 0, +57 and +68 are metals.", "Without a U, the gap in r²SCAN of a compound with moments on an open d shell can be several times too narrow.", "The two runs' gaps are none with the coupling and 0.30 eV without it, where one under 0.05 eV counts as none. The run with the coupling was started afresh, and also from larger moments. The starts ended within 0.1 meV per atom of each other, and the first is given.", "With spin–orbit coupling, Ir's spin density can point many ways within each atom, and r²SCAN has no unique form for that. The run with it takes the locally collinear form, which follows the spin's direction at each point. The gap and Ir's spin can depend strongly on that choice, and on the code. The projected form, which is the DFT code's default and takes only the spin along one axis, tends to give narrower gaps, and the multicollinear form wider ones. None is known to be the most accurate.", "The integral of the spin density's size, whatever its direction, is 1.98 μB per formula unit with the coupling and 2.57 without it."]}}